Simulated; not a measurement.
{"formula": "Ca2NiAu", "space_group": "Amm2", "property": "electric field gradients and quadrupole couplings", "method": {"name": "r²SCAN", "program": "our DFT code", "known_error": "These runs use's own PAW data, which differ from the ground state's."}, "notes": ["The gradients are for atoms at rest. Vzz is the tensor's principal value of largest size. A coupling is the size of eQVzz/h, for the isotope's tabulated quadrupole moment Q (Stone, IAEA, INDC(NDS)-0833, 2021). A site's number counts its element's sites in the structure's order.", "Spin–orbit coupling is left out, which can move the gradients at and beside Au. In our tests it moved some heavy elements' by next to nothing, and Bi's in Bi₂Se₃ by over half."], "caution": "Some of these results are doubtful; see the notes after them.", "structure": {"cell": {"a": 4.262, "b": 4.127, "c": 10.695}, "sites": [["Ca", "2a", 0, 0, 0], ["Ca", "2b", 0.5, 0, 0.2863], ["Ni", "2a", 0, 0, 0.7074], ["Au", "2b", 0.5, 0, 0.5771]], "relaxed_in": "r²SCAN", "starting_structure": "a calculated one from the Alexandria database"}, "values": {"sites": {"Ca1": {"Vzz_1e21_V_per_m2": -0.95, "asymmetry": 0.24, "isotope": "43Ca", "quadrupole_coupling_size_MHz": 0.937, "highest_NQR_line_MHz": 0.2}, "Ca2": {"Vzz_1e21_V_per_m2": 0.88, "asymmetry": 0.91, "isotope": "43Ca", "quadrupole_coupling_size_MHz": 0.868, "highest_NQR_line_MHz": 0.169}, "Ni": {"Vzz_1e21_V_per_m2": 1.45, "asymmetry": 0.29, "isotope": "61Ni", "quadrupole_coupling_size_MHz": 5.67, "highest_NQR_line_MHz": 2.87}, "Au": {"Vzz_1e21_V_per_m2": 17.0, "asymmetry": 0.7, "Vzz_axis": "along b", "isotope": "197Au", "quadrupole_coupling_size_MHz": 225, "highest_NQR_line_MHz": 121}}}, "ground_state": {"method": "r²SCAN", "program": "our DFT code", "energy_above_hull_meV_per_atom": 74, "magnetic_order": "none"}, "notes_on_the_results": {"notes": ["By Löwdin's projections in our DFT code, Au's d orbitals hold 9.68 electrons, and dxy + dx²−y² − (dxz + dyz)/2 − dz² is −0.02, with z along the axis of Vzz. These counts move charge from anions to cations, so they compare only between sites with like neighbours, and to about 0.03 electron. A positive imbalance makes Vzz more positive, but uneven p orbitals, which aren't counted, often outweigh it.", "The gradient at Au is less sure than the known error says. Those of linear gold(I) were 11 to 38% too small, and those of square-planar gold(III) up to 1.9 mm/s off, most of all where the measured one is near zero.", "The gradient at Ni is less sure than the known error says. In our repeats of gradients over 0.3 × 10²¹ V/m² that passed our other checks, our DFT code's and VASP's sizes differed by over a quarter at 17 of 48 sites of Ni, against 4% of the sites of most other elements.", "At Ca1, Ca2 and Ni, a coarser mesh of k-points may change the gradient by up to a quarter, or by 0.04 × 10²¹ V/m² where it is small.", "Where the asymmetry is near 1, Vzz's sign and axis say little."]}, "run_times": {"this_property": ["Our DFT code, r²SCAN single point with electric field gradients (4 atoms, 11,172 k-points): 2.9 min on 4 vCPUs (Intel Xeon).", "Our DFT code, r²SCAN single point with electric field gradients on a coarser k-mesh as a check (4 atoms, 4,200 k-points): 1.7 min on 4 vCPUs (Intel Xeon).", "Our DFT code, r²SCAN single point (4 atoms, 2,304 k-points): 57 s on 4 vCPUs (AMD EPYC).", "Together these used 22 vCPU-minutes."]}}